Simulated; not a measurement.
{"formula": "PrBO3", "space_group": "Pnma", "property": "point defect", "of": {"defect": "interstitial Pr"}, "method": {"name": "HSE06 supercell at one k-point, with the atoms held where r²SCAN left them after a search in PBEsol, and corrected for its size, with the 4f electrons of Pr held in the core, as many as Pr³⁺ has", "program": "VASP 6.6.1, with our DFT code for the band gap and the permittivities, and pydefect 0.10.1 for the correction", "known_error": "This sort of defect wasn't checked systematically, but donors' levels deeper than 0.1 eV were 0.3 eV from measured ones on average, and anion vacancies' 0.5 eV; any level at which the 4f shell of Pr gains or loses an electron is missing, and so is any charge that needs one."}, "notes": ["Charges from +3 to −3 were calculated, in a supercell of 80 atoms whose images lie 10.1 Å apart. There, at one mean-value k-point, away from Γ, VASP relaxed 16 defect structures with PBEsol, and then, with r²SCAN, the best at each charge that the defect held. A relaxation stops, often at its first step in the second functional, once it is predicted to gain under 4 meV more in the first or 8 meV in the second, and that gain is counted. One that runs out of steps may have up to 50 meV left. The size correction (after Kumagai and Oba) uses a static permittivity of 11.2 to 14.6 by axis.", "Each charge's spin was chosen at a k-point that splits degenerate levels, and in PBEsol unless another came close there, so a higher one may be the true one. Only its likeliest places were calculated, so a lower one may have been missed. Only the nearest neighbours are listed, so longer bonds may be left out.", "The remaining notes are on the crystal's structure and ground state.", "Pr is calculated as trivalent, with its 4f electrons held in the core, so their moment and levels are left out. Its PAW file is pslibrary's, regenerated with an added f projector that was set by agreement with VASP.", "Pr's filled 4f level can really lie above the anions' bands, and narrow the gap greatly.", "The gap in r²SCAN is usually too narrow, unless a real 4f level lies inside it."], "caution": "Some of these results are doubtful; see the notes after them.", "values": {"host_band_gap_eV": 6.34, "stable_charges": null, "transition_levels": [{"charges": "+3/+2", "above_valence_band_eV": 3.89, "below_conduction_band_eV": 2.46}, {"charges": "+2/+1", "above_valence_band_eV": 4.64, "below_conduction_band_eV": 1.71}, {"charges": "+1/0", "above_valence_band_eV": 4.81, "below_conduction_band_eV": 1.54}, {"charges": "0/-2", "above_valence_band_eV": null, "below_conduction_band_eV": null}, {"charges": "-2/-3", "above_valence_band_eV": 5.9, "below_conduction_band_eV": 0.44}]}, "structure": {"cell": {"a": 5.799, "b": 5.074, "c": 8.178}, "sites": [["Pr", "4c", 0.2428, 0.25, 0.0846], ["B", "4c", 0.0837, 0.25, 0.7384], ["O", "4c", 0.0992, 0.25, 0.5717], ["O", "8d", 0.0878, 0.0167, 0.8234]], "relaxed_in": "r²SCAN", "starting_structure": "a calculated one from the Materials Project"}, "ground_state": {"method": "r²SCAN", "program": "our DFT code", "energy_above_hull_meV_per_atom": 0, "magnetic_order_without_4f_moments": "none"}, "notes_on_the_results": {"notes": ["VASP then ran HSE06 on seven of the defect's structures and on the perfect cell, with the atoms held. Those are the states that were stable in r²SCAN or might become so, and the hybrid hasn't tested any other charge. The valence-band top is the perfect cell's highest level, moved by r²SCAN's step from its k-point to the true top, and the gap of 6.3 eV is HSE06's by our DFT code. The 4f electrons of Pr are held in the core, so any band edge, level or trapping that they would bring is left out.", "At a charge of −1 it was run only without spin, between two states that have spin. So a lower state there may have been missed, and the level that skips it isn't settled.", "As the Fermi level rises through the gap, the defect's charge seems to go from +3 to +2, then +1, then 0, then −2, then −3. (+3/+2) lies 3.89 eV above the valence-band top and 2.46 eV below the conduction-band bottom. (+2/+1) lies 4.64 eV above the valence-band top and 1.71 eV below the conduction-band bottom. (+1/0) lies 4.81 eV above the valence-band top and 1.54 eV below the conduction-band bottom. (0/−2) isn't settled, and came out 5.22 eV above the valence-band top and 1.12 eV below the conduction-band bottom. It takes more than one electron at once, but there the charge −1 lies 0.05 eV higher, so near that a negative U isn't shown. (−2/−3) lies 5.90 eV above the valence-band top and 0.44 eV below the conduction-band bottom.", "Counting from the valence-band top, the study from r²SCAN's energies, in the same gap, has (+3/+2) at 3.95 eV; (+2/+1) at 4.66 eV; (+1/0) at 4.88 eV; (0/−1) at 5.17 eV; (−1/−2) at 5.29 eV; (−2/−3) at 5.84 eV.", "At a charge of +3, it has 7 O at 2.14 to 2.55 Å, and 2 Pr atoms have moved 0.7 to 0.8 Å away from it. At a charge of +2, with one unpaired electron and 88% of the atoms' spin on three Pr, it has 7 O at 2.24 to 2.53 Å, and 2 Pr atoms have moved 0.7 to 0.8 Å away from it. At a charge of +1, it has 7 O at 2.29 to 2.57 Å and 2 B at 2.77 Å, and 2 Pr atoms have moved 0.7 to 0.9 Å away from it. At a charge of 0, with one unpaired electron and 86% of the atoms' spin on two Pr, it has 7 O at 2.24 to 2.60 Å, and one Pr atom has moved 0.9 Å away from it. At a charge of −2, with one unpaired electron and 82% of the atoms' spin on two Pr, it has 7 O at 2.30 to 2.70 Å and 2 B at 2.61 to 2.81 Å, and one Pr atom has moved 1.0 Å away from it.", "At a charge of −3, HSE06 leaves a force of 0.8 eV/Å, net of any in the perfect cell, on an atom, so that state might gain up to some tenths of an eV by relaxing.", "The charge +1 is stable by only 0.08 eV, which is within this method's error, so it may not be stable at all. In the study in r²SCAN, the last electron at a charge of −3 is bound hardly more deeply, if at all, than one that traps itself in the perfect crystal, which gains 0.69 eV with its self-interaction avoided. So it may belong or pass to the host, and that charge may not be stable. HSE06 often makes so wide a gap too narrow, by a few tenths of an eV or, in the widest, by over 2 eV, so levels may lie further from one edge or both than is given, and one just inside the true gap may be missed.", "The remaining notes are on the crystal's structure and ground state.", "Only estimates put some other structures of this formula higher, so one may still be lower. They rest on stored DFT results in VASP's r²SCAN, shifted by a fit to the scale of our DFT code's r²SCAN. Only the shift depends on structures that a learned potential relaxed."]}, "run_times": {"this_property": ["Our DFT code, r²SCAN single point (20 atoms, 36 k-points): 9 s on 4 vCPUs (AMD EPYC).", "Our DFT code, HSE06 single point with band energies (20 atoms, 24 k-points, bands at 1 k-point): 40 s on 16 vCPUs (AMD EPYC).", "Our DFT code, r²SCAN single point with band energies (20 atoms, 90 k-points, bands at 4 k-points): 12 s on 4 vCPUs (AMD EPYC).", "Our DFT code, r²SCAN DFPT Γ-point phonons, permittivity and Born charges with their ground state (20 atoms, 36 k-points, 144-point k-mesh for the field's response in a reduced basis): 3.3 min on 16 vCPUs (AMD EPYC).", "pydefect, finite-size charge corrections, 28 runs: 2 to 4 s each on 4 vCPUs, summing to 67 s.", "Its runs, timed or not, include those on the perfect crystal, and the semilocal search for the defect's structures."]}}